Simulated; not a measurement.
{"formula": "Bi4Si3O12", "space_group": "I-43d", "property": "relaxed structure and ground state", "method": {"name": "r²SCAN", "program": "VASP 6.6.1", "in_general": "The crystal is relaxed with density functional theory in VASP, a plane-wave PAW code, using r²SCAN, a meta-GGA functional, with spin. DFT starts from a learned potential's guess (PET-MAD or PET-OMat) where that lies near the starting structure, and from the starting structure too where the guess goes far. A few collinear magnetic orders are tried wherever a moment survives, and the relaxation keeps the starting symmetry unless such an order lowers it. All this is at 0 K, for perfectly ordered crystals, without zero-point energy, spin–orbit coupling, a Hubbard U or long-range dispersion forces. VASP gives the energies, forces and stresses, and our own optimiser moves the atoms and the cell, with the stress corrected for the finite cutoff.", "caveats": ["Spin–orbit coupling, which is left out, may narrow this gap. In our tests on 266 insulators with bismuth, pooled over methods from PBE and r²SCAN to hybrids and G₀W₀, it took 0.45 eV off the gap in the median, and up to 1.7."]}, "values": {"volume_Å3_per_atom": 14.41, "density_g_per_cm3": 6.74, "formation_energy_eV_per_atom": -2.176, "cohesive_energy_eV_per_atom": 5.16, "band_gap_eV": 4.55, "least_direct_gap_eV": 4.61, "magnetic_order": "none"}, "structure": {"cell": {"a": 10.309}, "sites": [["Bi", "16c", 0.0835, 0.0835, 0.0835], ["Si", "12a", 0.375, 0, 0.25], ["O", "48e", 0.0381, 0.1179, 0.6902]], "relaxed_in": "r²SCAN", "starting_structure": "a measured one from the Crystallography Open Database", "before_relaxation": {"space_group": "I-43d", "cell": {"a": 10.287}, "sites": [["Bi", "16c", 0.0849, 0.0849, 0.0849], ["Si", "12a", 0.375, 0, 0.25], ["O", "48e", 0.0389, 0.119, 0.691]]}}, "measured": ["Measured at an unlisted temperature: a = 10.287 Å (Zeitschrift für Kristallographie 212, 48, 1997; COD 9011510). The relaxed volume is 0.6% larger. In the measured cell, the relaxed fractional coordinates put every atom within 0.03 Å of its measured place."], "notes_on_the_results": {"notes": ["Relaxed Bi₄Si₃O₁₂: space group I-43d, 38 atoms in the primitive cell, 14.41 Å³ per atom, 6.74 g/cm³", "Neighbours: Bi has 6 O (3 at 2.18 and 3 at 2.60 Å). Si has 4 O at 1.63 Å [SiO₄ tetrahedron]. O has 1 Si at 1.63 Å and 2 Bi at 2.18 and 2.60 Å. The shortest Bi–Si distance is 3.57 Å and Bi–Bi 3.84 Å.", "Formation energy: −2.176 eV per atom, from rhombohedral Bi (space group R-3m), Si (space group Fd-3m) and O₂ molecules.", "Magnetism: no moments survive from a start with parallel spins.", "Band gap (r²SCAN): 4.55 eV, indirect, from H to a point near k = (0.53, 0, 0). At their nearest, the two edges' k-points lie 0.28 Å⁻¹ apart. The least direct gap is 4.61 eV, at a point near k = (0.81, 0, 0). Spin–orbit coupling, which is left out, may narrow this gap. In our tests on 266 insulators with bismuth, pooled over methods from PBE and r²SCAN to hybrids and G₀W₀, it took 0.45 eV off the gap in the median, and up to 1.7. Here k is in the reciprocal axes of the conventional cell."]}, "run_times": {"this_calculation": ["The learned potential PET-MAD, first guess at the structure, which DFT may not use (38 atoms): 10 s on 4 vCPUs (AMD EPYC).", "VASP, r²SCAN single point, 2 runs (38 atoms): 11 min (2×2×2 k-mesh, spin-polarised, light settings) and 16 min (32 k-points) on 4 vCPUs (AMD EPYC).", "The learned potential PET-OMat, finite-difference Hessian to precondition DFT's relaxation (38 atoms): 7 s on 4 vCPUs (AMD EPYC).", "VASP, r²SCAN relaxation (38 atoms, 2×2×2 k-mesh, 3 steps): 9.4 min on 16 vCPUs (AMD EPYC).", "VASP, r²SCAN single point with band energies (38 atoms, 3×3×3 k-mesh, bands at 65 k-points): 11 min on 16 vCPUs (AMD EPYC).", "Together these used 7.3 vCPU-hours."]}}